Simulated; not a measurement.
{"formula": "HgCdS2", "space_group": "P-4m2", "property": "orbital make-up of the electronic states", "method": {"name": "r²SCAN+rVV10, with Löwdin's projections of the states", "program": "our DFT code", "known_error": "In our tests on 61 crystals, our DFT code and VASP agreed within 0.05 eV on a centre and 1 point on a share nine times in ten, but another choice of orbitals often changes a share by 10 to 60% of itself, and typically moves a centre by 0.1 eV, or by 0.3 for an early metal's d and 0.7 for a metal's p."}, "notes": ["Our DFT code projects the states on free atoms' orbitals, made orthogonal by Löwdin's method, and our own script averages over energy, so counts and shares are approximate.", "A shell's centre is the mean energy of the middle 80% of its filled states, over all its element's atoms, and its marks are the means around their 10% and 90% points. Its count includes its share of the bonds, so a formally empty shell has one too.", "In our tests against measurement (in arXiv:1505.05245 and arXiv:2007.11150), r²SCAN put the d states of Zn and Cd 1.6 to 3.2 eV too high.", "Energies are from the valence-band top, and states are counted down to −17 eV. A shell may have gaps between its marks, so its centre is a mean and needn't be a level. Weight in a distant band can pull a mark far out, and the centre too.", "The shares of the highest filled and the lowest empty state are means over any states that are degenerate with them. Those within 0.3 eV can differ, since a flatter band nearby can outweigh that state.", "These states are calculated without spin–orbit coupling, which would split Hg 5d.", "The remaining notes are on the crystal's structure and ground state.", "Without spin–orbit coupling, a narrow gap in r²SCAN+rVV10 of a compound of Sb, Te, Hg or Tl can be too wide as well as too narrow."], "caution": "Some of these results are doubtful; see the notes after them.", "structure": {"cell": {"a": 4.16, "c": 5.85}, "sites": [["Hg", "1a", 0, 0, 0], ["Cd", "1c", 0.5, 0.5, 0.5], ["S", "2g", 0, 0.5, 0.2533]], "relaxed_in": "r²SCAN+rVV10", "starting_structure": "a calculated one from the Open Quantum Materials Database"}, "values": {"filled_shells": {"Hg 5d": {"electrons_per_atom": 10.0, "centre_eV": -6.25, "lower_mark_eV": -6.7, "upper_mark_eV": -4.6}, "Cd 4d": {"electrons_per_atom": 10.0, "centre_eV": -7.85, "lower_mark_eV": -8.1, "upper_mark_eV": -7.3}, "S 3p": {"electrons_per_atom": 5.1, "centre_eV": -2.38, "lower_mark_eV": -5.9, "upper_mark_eV": -0.8}}, "shares_within_0.3_eV_of_the_valence_band_top_percent": {"S 3p": 86, "Hg 5d": 9, "Cd 4d": 3, "the rest": 2}, "shares_within_0.3_eV_of_the_conduction_band_bottom_percent": {"S 3p": 14, "Hg 5d": 1, "the rest": 85}, "shares_of_the_highest_filled_state_percent": {"S 3p": 87, "Hg 5d": 9, "Cd 4d": 3, "the rest": 1}, "shares_of_the_lowest_empty_state_percent": {"S 3p": 3, "the rest": 97}}, "ground_state": {"method": "r²SCAN+rVV10", "program": "our DFT code", "energy_above_hull_meV_per_atom": 26, "magnetic_order": "none"}, "notes_on_the_results": {"notes": ["At the conduction-band bottom the band is so light that few k-points lie near it, so the shares within 0.3 eV of it may be off by 10 points.", "The rest of the states lies in shells that aren't named, such as most elements' outer s, or in no orbital, as between the atoms. At the conduction-band bottom it is so large that the named shells are a poor description. Most metals' empty p shells aren't projected on, so their neighbours' counts and shares take in part of that weight."]}, "run_times": {"this_property": ["Our DFT code, r²SCAN+rVV10 single point with density of states (4 atoms, 245 k-points, 1,690-point k-mesh for the density of states): 21 s on 4 vCPUs (AMD EPYC)."]}}